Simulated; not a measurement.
{"formula": "GaTaOBr4", "space_group": "C2", "property": "refractive index and optical absorption", "method": {"name": "r²SCAN+rVV10 by independent particles, moved to HSE06's gap, without excitons, local fields, phonons or spin–orbit coupling", "program": "dft", "known_error": "In our tests on 54 crystals with direct gaps over 1.2 eV, it missed the refractive index measured below the gap by 3% on average, while Abbe numbers were about a quarter too high, and absorption near the edge was often only half the measured."}, "notes": ["Local fields would lower the index and the absorption most for light polarised perpendicular to its layers. In our tests on four layered semiconductors, that index less the one within the layers was 0.2 to 0.6 too high, so a large birefringence may be half the real one, and a small one many times too small or of the wrong sign.", "The onsets share the error of HSE06's gap. We have no test on such crystals, and in our tests on other compounds of early transition metals HSE06 was usually wider than the measured gap, mostly an edge of absorption, by 0.4 to 1.0 eV.", "Coordinates of k are in the reciprocal axes of the conventional cell.", "The remaining notes are on the crystal's structure and ground state.", "The gap of a halide in r²SCAN+rVV10 is typically 25 to 35% too narrow, by our tests."], "caution": "Some of these results are doubtful; see the notes after them.", "values": {"refractive_index_at_long_wavelengths": 2.36, "electronic_permittivity": 5.59, "refractive_index_at_589_nm": 2.63, "refractive_index_at_589_nm_by_polarisation": {"along b": 2.45, "perpendicular to the bc plane": 2.47, "along c": 2.94}, "birefringence_at_long_wavelengths": 0.254, "birefringence_at_589_nm": 0.495, "abbe_number": null, "onset_of_direct_absorption_at_1_per_μm_eV": 2.39, "onset_above_band_gap_eV": 0.47, "onset_of_direct_absorption_at_10_per_μm_eV": 2.7, "direct_absorption_at_589_nm_per_μm": 0, "efficiency_of_an_ideal_solar_cell_0.5_μm_thick_by_direct_absorption_percent": 11.2}, "structure": {"cell": {"a": 13.193, "b": 3.861, "c": 7.404, "beta": 106.71}, "sites": [["Ga", "2a", 0, 0, 0], ["Ta", "2b", 0, 0.5488, 0.5], ["O", "2b", 0, 0.0696, 0.5], ["Br", "4c", 0.1399, 0.577, 0.3251], ["Br", "4c", 0.1428, 0.5784, 0.8157]], "relaxed_in": "r²SCAN+rVV10", "starting_structure": "a calculated one from the Alexandria database"}, "ground_state": {"method": "r²SCAN+rVV10", "program": "dft", "energy_above_hull_meV_per_atom": 58, "magnetic_order": "none"}, "notes_on_the_results": {"notes": ["Every transition is moved up by 0.53 eV, which makes the least direct gap 2.37 eV, as in HSE06. The band gap in HSE06 is 1.92 eV, and without phonons nothing is absorbed between the two.", "The transition across r²SCAN+rVV10's least direct gap, at the zone-boundary point k = (0, 0, 0.5), is weak: its Kane energy 2|p|²/m is 0.76 eV, as a mean over polarisations. The first transition at that point whose mean Kane energy is 1 eV or more lies 1.03 eV higher.", "Some polarisation reaches 1 per μm at 2.37 eV, and at 2.79 eV all of them do, a spread of 0.43 eV. The first polarisation lies at 7° from c and the last perpendicular to the bc plane, 82° apart.", "Up to 9 eV, the mean ε₂, smoothed by 0.1 eV, has peaks of 4.2 at 2.9 eV, 5.4 at 3.6 eV and 7.7 at 6.0 eV.", "The mean index rises by 0.4056 from 656 to 486 nm, for an Abbe number of 4.0, which doesn't count, since the crystal absorbs at or near those wavelengths.", "Sunlight (AM1.5G) offers 16.6 mA/cm² above the band gap of 1.92 eV, of which a film 500 nm thick on a mirror, with no reflection at its front, absorbs 7.6 by direct transitions. With only the radiative loss of a perfect absorber with that gap, a film's efficiency would be 11.2%. With so indirect a gap a real film also absorbs with a phonon's help, as silicon does, and could be far more efficient.", "Spin–orbit coupling, which is left out, narrows the least direct gap by 0.11 eV, and may move the onsets by as much."]}, "run_times": {"this_property": ["HSE06 single point with band energies (7 atoms, 96 k-points, bands at 4 k-points): 27 s on 16 vCPUs (Intel Xeon).", "r²SCAN+rVV10 single point with independent-particle optics (7 atoms, 108 k-points, 69 bands, k·p interpolation between the k-points): 75 s on 4 vCPUs (Intel Xeon).", "r²SCAN+rVV10 single point with independent-particle optics (7 atoms, 108 k-points, 1 k-point for the optics, 18 empty bands): 54 s on 4 vCPUs (Intel Xeon).", "Together these used 16 vCPU-minutes."]}}